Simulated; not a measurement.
{"formula": "Y5GeAs4", "space_group": "I4/m", "property": "orbital make-up of the electronic states", "method": {"name": "r²SCAN, with Löwdin's projections of the states", "program": "our DFT code", "known_error": "In our tests on 61 crystals, our DFT code and VASP agreed within 0.05 eV on a centre and 1 point on a share nine times in ten, but another choice of orbitals often changes a share by 10 to 60% of itself, and typically moves a centre by 0.1 eV, or by 0.3 for an early metal's d and 0.7 for a metal's p."}, "notes": ["Our DFT code projects the states on free atoms' orbitals, made orthogonal by Löwdin's method, and our own script averages over energy, so counts and shares are approximate.", "A shell's centre is the mean energy of the middle 80% of its filled states, over all its element's atoms, and its marks are the means around their 10% and 90% points. Its count includes its share of the bonds, so a formally empty shell has one too.", "Energies are from the Fermi level, and states are counted down to −17 eV. A shell may have gaps between its marks, so its centre is a mean and needn't be a level. Weight in a distant band can pull a mark far out, and the centre too.", "Densities of states are of both spins, and are converged to about 5%, except beside narrow peaks and in dips. Those at the Fermi level are averaged over about 0.1 eV, so beside a steep edge they take in its tail.", "The rest of the states lies in shells that aren't named, such as most elements' outer s, or in no orbital, as between the atoms. Most metals' empty p shells aren't projected on, so their neighbours' counts and shares take in part of that weight.", "The d shell of Y is wide enough to take in part of the neighbours' states, so its weight in the filled states and at the Fermi level can be too high."], "values": {"filled_shells": {"Y 4d": {"electrons_per_atom": 1.9, "centre_eV": null, "lower_mark_eV": null, "upper_mark_eV": -0.5}, "Ge 4s": {"electrons_per_atom": 1.4, "centre_eV": -7.51, "lower_mark_eV": -7.7, "upper_mark_eV": -6.5}, "Ge 4p": {"electrons_per_atom": 3.1, "centre_eV": -0.97, "lower_mark_eV": -2.8, "upper_mark_eV": -0.2}, "As 4s": {"electrons_per_atom": 1.5, "centre_eV": -10.08, "lower_mark_eV": -10.5, "upper_mark_eV": -9.5}, "As 4p": {"electrons_per_atom": 3.9, "centre_eV": -2.0, "lower_mark_eV": -3.2, "upper_mark_eV": -0.9}}, "states_at_the_fermi_level_per_eV_per_atom": 0.36, "mean_states_per_eV_per_atom_in_ranges_from_the_fermi_level": {"−1.5 to 0 eV": 0.72, "−0.3 to 0 eV": 0.47, "0 to 0.3 eV": 0.23, "0 to 1.5 eV": 0.15}, "shares_at_the_fermi_level_percent": {"Ge 4p": 37, "Y 4d": 34, "As 4p": 27, "the rest": 3}, "states_at_the_fermi_level_per_eV_per_atom_of_its_element": {"Y 4d": 0.24, "Ge 4s": 0.004, "Ge 4p": 1.33, "As 4s": 0.003, "As 4p": 0.24}}, "structure": {"cell": {"a": 9.23, "c": 5.823}, "sites": [["Y", "2a", 0, 0, 0], ["Y", "8h", 0.1981, 0.3987, 0], ["Ge", "2b", 0, 0, 0.5], ["As", "8h", 0.0996, 0.6999, 0]], "relaxed_in": "r²SCAN", "starting_structure": "a calculated one from the Alexandria database"}, "ground_state": {"method": "r²SCAN", "program": "our DFT code", "energy_above_hull_meV_per_atom": 56, "magnetic_order": "none"}, "notes_on_the_results": {"notes": ["Part of Y 4d lies far down, among the s bands, which pull its lower mark down to −8.2 eV, and can pull its centre too, which comes out at −2.21 eV, so neither is given as a value.", "Within 1.5 eV of the Fermi level the density of states, per eV and atom and averaged over about 0.1 eV, is highest (1.27) at the lower end of that range. Within 1.5 eV of the Fermi level it is lowest (0.10) at +0.50 eV."]}, "run_times": {"this_property": ["Our DFT code, r²SCAN single point with density of states (10 atoms, 7×7×7 k-mesh, 13×13×13 k-mesh for the density of states): 32 s on 16 vCPUs (AMD EPYC)."]}}